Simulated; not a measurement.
{"reaction": "Ta(NtBu)(NMe2)3 → Ta(NtBu)(NMe2)2 + NMe2", "what": "Loss of NMe2 from (tert-butylimido)tris(dimethylamido)tantalum as a radical, in the gas", "ligands": {"NtBu": "tert-butylimido", "NMe2": "dimethylamido"}, "about": "Each species is calculated as one uncharged molecule in vacuum, in its lowest form found, whatever its form in a real solid, liquid or vapour. Molecules are chosen to fill series, and some have never been made.", "series": ["Loss of NMe2 from M(NtBu)(NMe2)3 as a radical, in the gas", "Loss of X from Ta(NtBu)X3 as a radical, in the gas", "Loss of NMe2 from Ta(NMe2)3Z (Z doubly bound) as a radical, in the gas"], "method": {"program": "The DFT code, in Gaussian basis sets, with all electrons and scalar relativity (X2C).", "structures": "Shapes, conformers and spins were searched with the learned potential OrbMol-v2. The lowest few of each spin were then relaxed in PBE0-D3(BJ), which also gave the harmonic vibrations. That used x2c-TZVPPall on C and H, and the energies' basis on other atoms.", "energies": "Single points on those structures, each with a search for lower electronic states, in x2c-TZVPPall (quadruple zeta from K on) with added diffuse functions, and with no counterpoise correction. Open shells are unrestricted, and so is a singlet where that lowers it. Each species has the spin that is lowest in ωB97M-V, which is the main method. ωB97M(2) is a double hybrid. Its second-order term can fail badly for a partly filled d shell, above all in the first row.", "thermal_terms": "An ideal gas at 1 bar, of rigid rotors with PBE0-D3(BJ)'s unscaled harmonic vibrations. The entropy of modes under about 100 cm⁻¹ is damped by Grimme's formula. Only one conformer counts, so entropies and free energies of floppy molecules are rough. All the methods share these terms, and the spin–orbit shift.", "charges_and_bond_orders": "Intrinsic charges and spin populations come from the DFT code's own form of intrinsic atomic orbitals, and bond orders are Wiberg–Mayer indices in similar orbitals.", "spin_orbit_coupling": "Its shift is that of self-consistent two-component PBE0, in a triple-zeta basis with spin–orbit core potentials on heavy atoms. A light degenerate radical has its first-order lowering instead, and a free F, Cl or Br atom has its hydride's shift plus that lowering (an atom's from the DFT code's built-in PBE atom)."}, "check_against_measurements": "This reaction counts as unchecked, as the check had too few cases like it. On 30 measured transition metals' bond enthalpies (nearly all to F, Cl or methyl, and none of them to Zr or Hf), ωB97M-V is off by a mean of 18 kJ/mol (4.8%), and passes the marks that were set beforehand.", "check_of_the_search": "Of 139 random reactions that were searched again, with 2.5 times the effort and other random starts, 0 of 263 species and 2 of 32 saddles came out over 4 kJ/mol lower. The largest fall in a barrier was 41 kJ/mol (13%). The reaction enthalpies moved by a mean of 0.1 kJ/mol (0.04%). That leaves out 1 whose repeat hadn't ended.", "products_less_reactants": {"enthalpy_at_298_K_kJ_per_mol": {"ωB97M-V": 381.2, "PBE0-D3(BJ)": 369.6, "r²SCAN-D4": 357.1, "ωB97M(2)": 390.6}, "agreement": "The 4 values agree on its sign. They span 33 kJ/mol, or 9% of ωB97M-V's.", "no_value": {"CCSD(T)": "A run failed, or lacked memory."}, "its_parts_kJ_per_mol": {"ωB97M-V electronic energy": 392.1, "spin–orbit shift": -0.2, "PBE0-D3(BJ) zero-point energy": -13.4, "heating to 298 K": 2.6}, "PBE0-D3(BJ)_entropy_at_298_K_J_per_mol_K": 214, "ωB97M-V_Gibbs_energy_at_1_bar_kJ_per_mol": {"298 K": 317, "500 K": 274, "700 K": 231}, "D3(BJ)_dispersion's_part_of_PBE0's_value_kJ_per_mol": 24.1}, "the_broken_bond_in_PBE0-D3(BJ)": {"ligand": "NMe2", "distances_Å": {"Ta–N": 1.995}, "bond_order": 0.92, "relaxed_force_constant_N_per_m": 334, "ligand's_intrinsic_charge_e": -0.32, "ligand's_Bader_charge_e": -0.55, "electronic_energy_to_part_the_unrelaxed_fragments_kJ_per_mol": 401, "their_relaxation_afterwards_kJ_per_mol": {"the rest": -20, "the ligand": -1}}, "ceilings_on_the_rate": {"method": "A rough ceiling, as no path was searched: the equilibrium constant, times the rate at which the two products would rejoin if every collision of hard spheres 5 Å across did so, and at most kT/h. A barrier to rejoining, a change of spin or the need to line up makes the real rate lower, perhaps by powers of ten. It's the forward rate alone, in the high-pressure limit, so a small molecule at a reactor's pressure can be far slower, and a surface far faster. The rates aren't checked against measurements, and an error of 10 kJ/mol changes one 8-fold at 300 °C. The methods share their entropies, whose error can be tenfold too, and isn't in the spread.", "200 °C": {"log10_of_the_rate_per_s": {"ωB97M-V": -21.1, "PBE0-D3(BJ)": -19.8, "r²SCAN-D4": -18.4, "ωB97M(2)": -22.1}, "spread_across_methods_in_powers_of_ten": 3.7, "in_ωB97M-V": {"set_by": "the products' parting", "ΔH_kJ_per_mol": 380, "log10_of_the_prefactor_of_exp(−ΔH/RT)_per_s": 20.8}}, "300 °C": {"log10_of_the_rate_per_s": {"ωB97M-V": -13.8, "PBE0-D3(BJ)": -12.7, "r²SCAN-D4": -11.6, "ωB97M(2)": -14.6}, "spread_across_methods_in_powers_of_ten": 3.1, "in_ωB97M-V": {"set_by": "the products' parting", "ΔH_kJ_per_mol": 379, "log10_of_the_prefactor_of_exp(−ΔH/RT)_per_s": 20.7}}, "400 °C": {"log10_of_the_rate_per_s": {"ωB97M-V": -8.7, "PBE0-D3(BJ)": -7.8, "r²SCAN-D4": -6.8, "ωB97M(2)": -9.4}, "spread_across_methods_in_powers_of_ten": 2.6, "in_ωB97M-V": {"set_by": "the products' parting", "ΔH_kJ_per_mol": 377, "log10_of_the_prefactor_of_exp(−ΔH/RT)_per_s": 20.6}}}, "species": [{"species": "Ta(NtBu)(NMe2)3", "name": "(tert-butylimido)tris(dimethylamido)tantalum", "formula": "C10H27N4Ta", "spin": "singlet", "starts_relaxed": {"by the learned potential": 40, "by DFT, until clearly higher": 2}, "in_PBE0-D3(BJ)": {"bonds_to_the_centre": [{"ligand": "NtBu", "count": 1, "distances_Å": {"Ta–N": 1.77}, "bond_order": 2.04, "relaxed_force_constant_N_per_m": 739, "ligand's_intrinsic_charge_e": -0.42}, {"ligand": "NMe2", "count": 3, "distances_Å": {"Ta–N": 1.995}, "bond_order": 0.92, "relaxed_force_constant_N_per_m": 334, "ligand's_intrinsic_charge_e": -0.32}], "angles_degrees": {"N–Ta–N": [109, 110]}, "centre's_charge_e": {"intrinsic": 1.39, "Bader": 2.56}, "dipole_moment_D": 1.49, "highest_filled_level_eV": -5.67, "orbital_gap_eV": 5.37, "zero_point_energy_kJ_per_mol": 975.5, "entropy_at_298_K_J_per_mol_K": 642, "strongest_harmonic_infrared_bands_[cm⁻¹,km/mol]": [[993, 349], [1296, 214], [1348, 381], [2973, 636], [3010, 238]], "atoms_Å": "Ta 0.000 0.000 0.000; C -1.579 -1.748 -3.206; C -1.456 -2.238 -1.763; C -2.850 -2.506 -1.194; C -0.635 -3.526 -1.729; N -0.805 -1.238 -0.975; H -2.157 -0.823 -3.243; H -2.077 -2.494 -3.831; H -0.589 -1.553 -3.624; H -3.369 -3.270 -1.777; H -3.447 -1.592 -1.213; H -2.776 -2.849 -0.161; H -0.540 -3.887 -0.703; H -1.109 -4.308 -2.328; H 0.366 -3.347 -2.126; C 2.385 -1.965 0.355; N 1.836 -0.636 0.449; C 2.827 0.326 0.871; H 2.770 -2.307 1.326; H 1.623 -2.668 0.024; H 3.221 -2.004 -0.358; H 2.416 1.340 0.899; H 3.684 0.350 0.183; H 3.214 0.099 1.874; C 0.323 2.935 -0.370; N 0.094 1.688 -1.059; C -0.108 1.885 -2.472; H 0.434 2.784 0.709; H -0.515 3.632 -0.508; H 1.234 3.437 -0.728; H -0.289 0.933 -2.967; H -0.968 2.542 -2.666; H 0.770 2.353 -2.939; C -2.407 -0.115 1.968; N -1.057 0.290 1.666; C -0.423 0.926 2.796; H -2.859 -0.601 1.106; H -2.436 -0.818 2.813; H -3.030 0.748 2.242; H 0.616 1.192 2.576; H -0.944 1.848 3.090; H -0.401 0.263 3.672"}}, {"species": "Ta(NtBu)(NMe2)2", "name": "(tert-butylimido)bis(dimethylamido)tantalum", "formula": "C8H21N3Ta", "spin": "doublet", "⟨S²⟩_in_ωB97M-V": 0.755, "starts_relaxed": {"by the learned potential": 32, "by DFT, until clearly higher": 2}, "in_PBE0-D3(BJ)": {"bonds_to_the_centre": [{"ligand": "NtBu", "count": 1, "distances_Å": {"Ta–N": 1.765}, "bond_order": 2.06, "relaxed_force_constant_N_per_m": 743, "ligand's_intrinsic_charge_e": -0.43}, {"ligand": "NMe2", "count": 2, "distances_Å": {"Ta–N": 1.992}, "bond_order": 0.97, "relaxed_force_constant_N_per_m": 315, "ligand's_intrinsic_charge_e": -0.31}], "angles_degrees": {"N–Ta–N": [113, 114, 133]}, "centre's_charge_e": {"intrinsic": 1.06, "Bader": 2.02}, "centre's_intrinsic_spin_population": 1.13, "dipole_moment_D": 2.19, "highest_filled_level_eV": -4.95, "orbital_gap_eV": 3.57, "zero_point_energy_kJ_per_mol": 759.3, "entropy_at_298_K_J_per_mol_K": 577, "strongest_harmonic_infrared_bands_[cm⁻¹,km/mol]": [[990, 188], [1293, 132], [1347, 382], [2986, 421], [3127, 167]], "atoms_Å": "Ta 0.000 0.000 0.000; C -0.680 3.621 1.513; C 0.066 3.184 0.252; C 1.521 3.646 0.329; C -0.604 3.795 -0.979; N 0.033 1.759 0.142; H -0.216 3.179 2.396; H -1.720 3.291 1.468; H -0.666 4.708 1.621; H 2.063 3.341 -0.567; H 1.580 4.734 0.418; H 2.013 3.198 1.194; H -1.638 3.455 -1.053; H -0.080 3.489 -1.886; H -0.598 4.886 -0.924; C -1.177 -2.336 1.484; N -1.042 -0.899 1.440; C -1.740 -0.272 2.540; H -0.652 -2.815 0.651; H -2.229 -2.643 1.423; H -0.761 -2.751 2.411; H -1.350 -0.622 3.505; H -1.626 0.810 2.495; H -2.812 -0.509 2.512; C 1.104 -2.102 -1.848; N 1.017 -0.687 -1.569; C 1.741 0.087 -2.551; H 2.145 -2.451 -1.837; H 0.557 -2.693 -1.107; H 0.682 -2.344 -2.832; H 2.804 -0.188 -2.565; H 1.666 1.150 -2.327; H 1.344 -0.083 -3.560"}}, {"species": "NMe2", "name": "dimethylaminyl radical", "formula": "C2H6N", "smiles": "C[N]C", "spin": "doublet", "⟨S²⟩_in_ωB97M-V": 0.754}], "run_times": ["search over shapes, conformers and spins, with the learned potential OrbMol-v2, 3 runs (9 to 42 atoms): 11 to 452 s each on 4 vCPUs (AMD EPYC, Intel Xeon).", "PBE0-D3(BJ) relaxations and vibrations, in the DFT code, 2 runs (33 to 42 atoms): 636 to 993 s each on 16 vCPUs (AMD EPYC).", "single points in four functionals, with PBE0's charges and bond orders, in the DFT code, 2 runs (33 to 42 atoms): 242 to 303 s each on 16 vCPUs (AMD EPYC).", "PBE0-D3(BJ) relaxations and vibrations, in the DFT code (9 atoms): 16 s on 4 vCPUs (AMD EPYC).", "single points in four functionals, with PBE0's charges and bond orders, in the DFT code (9 atoms): 31 s on 4 vCPUs (AMD EPYC).", "PBE0 single points without and with spin–orbit coupling, in the DFT code, 2 runs (33 to 42 atoms): 31 to 169 s each on 16 vCPUs (AMD EPYC).", "CCSD(T) in a triple-zeta basis, and MP2 in a quadruple-zeta one, in the DFT code (42 atoms): 184 s on one H200.", "CCSD(T), not tried on CPUs once it had given no value on a GPU: 2 s on 4 vCPUs (AMD EPYC).", "PBE0 single points without and with spin–orbit coupling, in the DFT code (9 atoms): 23 s on 4 vCPUs (AMD EPYC).", "CCSD(T) in a triple-zeta basis, and MP2 in a quadruple-zeta one, in the DFT code (9 atoms): 28 s on 8 vCPUs (AMD EPYC).", "PBE0-D3(BJ) single points of the two unrelaxed fragments, in the DFT code (33 atoms): 31 s on 16 vCPUs (AMD EPYC)."]}